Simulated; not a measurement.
{"formula": "Zr5NbN6", "space_group": "C2/m", "property": "plasma frequency and Fermi velocity", "method": {"name": "r²SCAN", "program": "The DFT code and BoltzTraP2 26.3.1", "known_error": "In our tests on 28 metals, its plasma frequencies missed the measured ones by 13% in the median and were mostly too high, most of all in the magnets Fe and FeSn, at 1.7 and 2.6 times the measured."}, "notes": ["BoltzTraP2 interpolated the bands from 1233 irreducible k-points. The sums over the Fermi surface are at 300 K, without spin–orbit coupling. The plasma frequency is Drude's, unscreened. All electrons are taken to have one mean free path λ, which isn't calculated. Correlations that make electrons heavier are left out."], "structure": {"cell": {"a": 5.585, "b": 9.675, "c": 5.572, "beta": 109.4}, "sites": [["Zr", "2a", 0, 0, 0], ["Zr", "4g", 0, 0.3366, 0], ["Zr", "4h", 0, 0.1656, 0.5], ["Nb", "2d", 0, 0.5, 0.5], ["N", "4i", 0.2473, 0, 0.7516], ["N", "8j", 0.248, 0.1688, 0.2486]], "relaxed_in": "r²SCAN", "starting_structure": "a calculated one from the Alexandria database"}, "values": {"plasma_frequency_eV": 6.24, "rms_fermi_velocity_1e5_m_per_s": 7.34, "resistivity_times_mean_free_path_1e-16_ohm_m2": 9.99, "lowest_plasma_frequency_eV": 6.03, "highest_plasma_frequency_eV": 6.6, "resistivity_times_mean_free_path_along_best_axis_1e-16_ohm_m2": 9.15, "resistivity_times_mean_free_path_along_worst_axis_1e-16_ohm_m2": 10.5}, "ground_state": {"method": "r²SCAN", "program": "dft", "energy_above_hull_meV_per_atom": 44, "magnetic_order": "none"}, "notes_on_the_results": {"notes": ["The plasma frequency is 6.60 eV at 10° from [10−1], 6.08 along b and 6.03 at 10° from [101], with a root mean square of 6.24. On their own k-mesh, these sums have 0.33 states per eV and atom at the Fermi level.", "The resistivity times λ is 9.15 × 10⁻¹⁶ Ω m² at 15° from [10−1], 10.4 at 15° from [101] and 10.5 along b, with a harmonic mean of 9.99."]}, "run_times": {"this_property": ["r²SCAN single point with band energies, 5 runs (12 atoms, 288 k-points): from 10 s (bands at 159 k-points) to 22 s (bands at 1,233 k-points) on 16 vCPUs (AMD EPYC), summing to 81 s.", "BoltzTraP2, band interpolation and Boltzmann transport, 3 runs (12 atoms): from 10 s (6 bands, 159 irreducible k-points) to 15 s (7 bands, 1,233 irreducible k-points) on 4 vCPUs (AMD EPYC), summing to 37 s.", "Together these used 24 vCPU-minutes."]}}